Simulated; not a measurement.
{"formula": "YBiSe3", "space_group": "R3m", "property": "electric field gradients and quadrupole couplings", "method": {"name": "r²SCAN+rVV10", "program": "dft", "known_error": "In our tests on 74 crystals, 83 quadrupole couplings of various elements lay typically 10% from the measured ones, and within 25% four times in five, though small ones can be far off."}, "notes": ["The gradients are for atoms at rest. Vzz is the tensor's principal value of largest size. A coupling is the size of eQVzz/h, for the isotope's tabulated quadrupole moment Q (Stone, IAEA, INDC(NDS)-0833, 2021, and for Bi arXiv:2503.19488). A site's number counts its element's sites in the structure's order. The gradients are calculated with harder PAW data than usual, which can change the gradients at elements other than Bi by about a tenth.", "Spin–orbit coupling is left out, which can move the gradients at and beside Bi. In our tests it moved some heavy elements' by next to nothing, and Bi's in Bi₂Se₃ by over half.", "The remaining notes are on the crystal's structure and ground state.", "Without spin–orbit coupling, the gap in r²SCAN+rVV10 of a compound of Pb, Bi or Po can be far wider than the real one, as it is in PbTe and Bi₂Te₃.", "With spin–orbit coupling a gap in r²SCAN+rVV10 is usually too narrow, so it needn't be nearer the real one than the gap without."], "structure": {"cell": {"a": 4.126, "c": 29.045}, "sites": [["Y", "3a", 0, 0, 0], ["Bi", "3a", 0, 0, 0.201], ["Se", "3a", 0, 0, 0.3815], ["Se", "3a", 0, 0, 0.6048], ["Se", "3a", 0, 0, 0.8151]], "relaxed_in": "r²SCAN+rVV10", "starting_structure": "a calculated one, made by putting other elements into a structure from the Materials Project or the Crystallography Open Database and relaxing it with the learned potential PET-OMat"}, "values": {"sites": {"Y": {"Vzz_1e21_V_per_m2": 2.4, "asymmetry": 0.0}, "Bi": {"Vzz_1e21_V_per_m2": 1.1, "asymmetry": 0.0, "Vzz_axis": "along c", "isotope": "209Bi", "quadrupole_coupling_size_MHz": 11.2, "highest_NQR_line_MHz": 1.87}, "Se1": {"Vzz_1e21_V_per_m2": 3.25, "asymmetry": 0.0}, "Se2": {"Vzz_1e21_V_per_m2": 4.87, "asymmetry": 0.0}, "Se3": {"Vzz_1e21_V_per_m2": -4.95, "asymmetry": 0.0}}}, "ground_state": {"method": "r²SCAN+rVV10", "program": "dft", "energy_above_hull_meV_per_atom": 36, "magnetic_order": "none"}, "notes_on_the_results": {"notes": ["By Löwdin's projections, Bi's p orbital along the axis of Vzz holds 0.76 electrons, and the two across it 0.78 each on average. These counts move charge from anions to cations, so they compare only between sites with like neighbours, and to about 0.03 electron. In our tests an imbalance of under 0.2 electron followed the gradient poorly."]}, "run_times": {"this_property": ["r²SCAN+rVV10 single point with electric field gradients (5 atoms, 338 k-points, 800 eV cutoff): 51 s on 4 vCPUs (AMD EPYC).", "r²SCAN+rVV10 single point (5 atoms, 338 k-points): 18 s on 4 vCPUs (AMD EPYC).", "Together these used 4.6 vCPU-minutes."]}}